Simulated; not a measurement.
{"material": "PdSi on AlN(0001)", "family": "contacts to nitride semiconductors", "design": {"semiconductor": "AlN", "face": "(0001)", "contact": "PdSi"}, "name": "PdSi on AlN(0001)", "semiconductor": "AlN", "semiconductor_face": "(0001)", "contact": "PdSi", "contact_structure": "MnP type", "contact_space_group": "Pnma", "spin": "none, so any magnetic order is left out", "terminating_element": null, "segregated_element": null, "method": "Periodic cells of alternating semiconductor and contact, each with two interfaces and its own orientation of the contact, which takes the strain. The learned potential PET-MAD chose each cell's endings and arrangement. Our DFT code then relaxed all but the semiconductor's middle in r²SCAN (PAW, 480 eV). A barrier joins r²SCAN's Fermi level to the bulk's HSE06 band edges through the electrostatic potential in that middle, with spin–orbit coupling in the valence edge. It is the named face's, and the interface energy is the mean of that face's and the opposite one's. The interface energy is against the bulk semiconductor and the strained contact, whose strain energy is the learned potential's, at the chemical potentials given, which are in the middle of any range that is left free, and against the pure element for any added atoms. That with no reservoir has each cell at the potentials that favour it least, of those that the two crystals allow. A relaxation has settled once its forces are under 0.12 eV/Å and the next step promises under 0.03 eV, or once they are under 0.35 eV/Å and two steps have gained under 0.03 eV.", "check_against_measurements": {"summary": "This method failed its comparison with measurements on such contacts. Against published electron barriers of 13 contacts on GaN and AlN, it was 1.16 eV off (root mean square), though studies of n-type and p-type layers differ by more than that among themselves. Within one study, the difference between two contacts was 1.00 eV off, which is worse than the 0.42 eV of predicting none. AlGaN₂, BN, most compounds and interface energies are unchecked. That comparison came before the search was made to favour stoichiometric faces, and a rerun of most of its cases was still worse than predicting none. The calculated gaps of GaN and AlN are 3.15 and 5.61 eV, against a measured 3.43 (Liu et al., MRS Proceedings) and 6.02 (Physical Review B 82, 075208, 2010). So these values are this method's, and aren't known to be a real contact's.", "properties": {}}, "notes": ["on this polar face the barrier is rough, as the potential's slope in the semiconductor's middle is followed in a straight line to the face", "every interface is clean and at 0 K; the search lets the outer 3 to 4 Å of each crystal mix, which for a reactive metal can take up most or all of the contact, as that may be only 11 Å thick", "the search is short and can miss the lowest arrangement, and the barriers have no image lowering or band bending", "the k-mesh is shifted to leave out the zone's centre, so states at a band's very edge aren't sampled; a negative barrier means that the Fermi level lies in the band, and its size is rough", "VASP supplied the band edges' small steps from the k-mesh to the true extrema, and the spin–orbit shift", "in choosing the cells, any more or less N than a stoichiometric face has was priced at whichever end of the semiconductor's range of chemical potentials favours it least", "the search could add or remove outer atoms, so the element that meets the contact needn't be the one that usually ends this face"], "electron_barrier_eV": 2.96, "hole_barrier_eV": 2.65, "hse06_band_gap_eV": 5.61, "interface_energy_J_per_m2": 1.68, "interface_energy_with_no_reservoir_J_per_m2": 1.9, "values_are": "means over the cells", "cells_without_a_result": 0, "barrier_standard_error_eV": 0.19, "barrier_standard_error_is": "from the 0.27 eV by which such a contact's cells usually scatter", "chemical_potentials_against_the_elements_eV": {"Al": -1.63, "N": -1.63, "Pd": -0.51, "Si": -0.51}, "cells": [{"contact_face": "(010)", "contact_strains_percent": [1.4, -3.6], "area_angstrom2": 33.4, "formula": "Al36N36Pd18Si15", "electron_barrier_eV": 3.11, "hole_barrier_eV": 2.5, "interface_energy_J_per_m2": 1.56, "rough_electron_barrier_at_the_opposite_face_eV": 2.21, "k_mesh": [6, 4, 1], "largest_force_eV_per_angstrom": 0.091, "relaxation_settled": true, "thickest_mixed_layer_angstrom": 0.0, "contact_atoms": 33, "contact_atoms_over_3.6_angstrom_from_the_semiconductors": 24, "structure_from_the_learned_potential": {"lattice_angstrom": [[0.0, 5.38, 0.0], [-6.212, 0.0, 0.0], [1.557, 0.497, 37.335]], "species": ["Pd", "Si", "Pd", "Pd", "Pd", "Pd", "Si", "Si", "Si", "N", "N", "N", "N", "Al", "Al", "Al", "Al", "N", "N", "N", "N", "Al", "Al", "Al", "Al", "N", "N", "N", "N", "Al", "Al", "Al", "Al", "N", "N", "N", "N", "Al", "Al", "Al", "Al", "N", "N", "N", "N", "Al", "Al", "Al", "Al", "N", "N", "N", "N", "Al", "Al", "Al", "Al", "N", "N", "N", "N", "Al", "Al", "Al", "Al", "N", "N", "N", "N", "Al", "Al", "Al", "Al", "N", "N", "N", "N", "Al", "Al", "Al", "Al", "Pd", "Si", "Pd", "Pd", "Si", "Si", "Pd", "Pd", "Si", "Pd", "Si", "Pd", "Pd", "Pd", "Si", "Si", "Si", "Pd", "Si", "Pd", "Pd", "Pd", "Si", "Si"], "cartesian_positions_angstrom": [[-0.512, 1.294, -14.62], [-5.192, 3.05, -14.632], [-3.032, 2.123, -13.863], [-4.554, 5.114, -13.552], [-1.2, 4.186, -13.504], [-5.291, 2.48, -12.346], [-2.726, 0.216, -12.168], [-0.068, 0.281, -12.029], [-1.463, 2.381, -12.007], [-3.055, 0.009, -10.377], [-6.198, -0.004, -10.268], [-1.588, 2.679, -10.246], [-4.682, 2.676, -10.18], [-4.626, 4.45, -9.725], [-3.159, 1.795, -9.662], [-1.545, 4.474, -9.661], [-6.194, 1.812, -9.613], [-4.645, 4.501, -7.817], [-1.553, 4.478, -7.794], [-3.104, 1.781, -7.782], [-0.018, 1.787, -7.751], [-4.66, 2.697, -7.186], [-6.204, 5.374, -7.165], [-3.106, -0.0, -7.16], [-1.564, 2.683, -7.154], [-3.105, 5.377, -5.28], [-4.658, 2.691, -5.292], [0.001, -0.006, -5.282], [-1.557, 2.691, -5.276], [-4.658, 4.479, -4.671], [0.001, 1.793, -4.677], [-1.552, 4.482, -4.668], [-3.109, 1.793, -4.672], [-4.659, 4.483, -2.781], [0.0, 1.793, -2.781], [-1.553, 4.483, -2.781], [-3.106, 1.793, -2.781], [-3.106, 5.38, -2.193], [-4.659, 2.69, -2.193], [0.0, 0.0, -2.193], [-1.553, 2.69, -2.193], [-3.106, 5.38, -0.294], [-4.659, 2.69, -0.294], [0.0, 0.0, -0.294], [-1.553, 2.69, -0.294], [-4.659, 4.483, 0.294], [0.0, 1.793, 0.294], [-1.553, 4.483, 0.294], [-3.106, 1.793, 0.294], [-4.659, 4.483, 2.193], [0.0, 1.793, 2.193], [-1.553, 4.483, 2.193], [-3.106, 1.793, 2.193], [-3.106, 5.38, 2.781], [-4.659, 2.69, 2.781], [0.0, 0.0, 2.781], [-1.553, 2.69, 2.781], [-3.107, 5.381, 4.686], [-4.659, 2.689, 4.688], [-0.001, -0.002, 4.688], [-1.553, 2.69, 4.685], [-4.657, 4.483, 5.265], [-0.002, 1.793, 5.264], [-1.556, 4.482, 5.264], [-3.104, 1.794, 5.267], [-0.004, 1.793, 7.174], [-1.559, 4.485, 7.176], [-4.655, 4.48, 7.178], [-3.1, 1.796, 7.182], [-6.214, 5.375, 7.732], [-4.662, 2.682, 7.741], [-3.107, 0.005, 7.752], [-1.548, 2.698, 7.756], [-6.212, 5.356, 9.648], [-4.669, 2.666, 9.663], [-1.537, 2.716, 9.69], [-3.125, 0.019, 9.692], [-4.669, 4.461, 10.246], [-3.091, 1.822, 10.274], [-0.013, 1.758, 10.282], [-1.568, 4.513, 10.305], [-1.531, 0.903, 12.32], [-3.368, 3.49, 12.594], [-5.758, 4.351, 12.672], [-5.014, 1.684, 12.691], [-0.505, 2.569, 14.075], [-4.346, 5.354, 14.256], [-2.049, 4.452, 14.414], [-2.834, 1.815, 14.507], [-3.574, 3.516, 16.047], [-5.203, 1.695, 15.988], [-1.275, 0.812, 16.023], [-5.888, 4.38, 15.947], [-2.036, 4.447, 17.723], [-2.821, 1.748, 17.72], [-4.456, 5.339, 17.727], [-0.435, 2.656, 17.715], [-3.577, 3.506, 19.422], [-5.191, 1.7, 19.418], [-1.33, 0.814, 19.473], [-5.917, 4.39, 19.499], [-2.079, 4.466, 21.058], [-2.873, 1.784, 21.068], [-4.549, 5.357, 21.324], [-0.517, 2.648, 21.182]]}, "structure_relaxed_in_r2scan": {"lattice_angstrom": [[0.0, 5.38, 0.0], [-6.212, 0.0, 0.0], [1.645, 0.44, 37.335]], "species": ["Pd", "Si", "Pd", "Pd", "Pd", "Pd", "Si", "Si", "Si", "N", "N", "N", "N", "Al", "Al", "Al", "Al", "N", "N", "N", "N", "Al", "Al", "Al", "Al", "N", "N", "N", "N", "Al", "Al", "Al", "Al", "N", "N", "N", "N", "Al", "Al", "Al", "Al", "N", "N", "N", "N", "Al", "Al", "Al", "Al", "N", "N", "N", "N", "Al", "Al", "Al", "Al", "N", "N", "N", "N", "Al", "Al", "Al", "Al", "N", "N", "N", "N", "Al", "Al", "Al", "Al", "N", "N", "N", "N", "Al", "Al", "Al", "Al", "Pd", "Si", "Pd", "Pd", "Si", "Si", "Pd", "Pd", "Si", "Pd", "Si", "Pd", "Pd", "Pd", "Si", "Si", "Si", "Pd", "Si", "Pd", "Pd", "Pd", "Si", "Si"], "cartesian_positions_angstrom": [[-0.552, 1.359, -14.587], [-5.205, 3.091, -14.571], [-3.041, 2.222, -13.885], [-4.557, 5.157, -13.508], [-1.145, 4.186, -13.478], [-5.253, 2.429, -12.307], [-2.707, 0.287, -12.168], [-0.11, 0.303, -12.006], [-1.454, 2.364, -11.999], [-3.053, 0.015, -10.35], [-6.204, -0.0, -10.238], [-1.584, 2.689, -10.223], [-4.675, 2.682, -10.132], [-4.622, 4.462, -9.735], [-3.15, 1.797, -9.659], [-1.549, 4.478, -9.659], [-6.196, 1.817, -9.616], [-4.644, 4.508, -7.797], [-1.552, 4.478, -7.771], [-3.1, 1.781, -7.757], [-0.018, 1.788, -7.733], [-4.658, 2.702, -7.204], [-6.202, 5.376, -7.17], [-3.104, 0.001, -7.162], [-1.562, 2.685, -7.157], [-3.103, 5.38, -5.267], [-4.658, 2.695, -5.288], [0.002, -0.003, -5.272], [-1.556, 2.693, -5.264], [-4.657, 4.481, -4.679], [0.003, 1.795, -4.686], [-1.551, 4.484, -4.675], [-3.11, 1.796, -4.681], [-4.659, 4.483, -2.781], [0.0, 1.793, -2.781], [-1.553, 4.483, -2.781], [-3.106, 1.793, -2.781], [-3.106, 5.38, -2.193], [-4.659, 2.69, -2.193], [0.0, 0.0, -2.193], [-1.553, 2.69, -2.193], [-3.106, 5.38, -0.294], [-4.659, 2.69, -0.294], [0.0, 0.0, -0.294], [-1.553, 2.69, -0.294], [-4.659, 4.483, 0.294], [0.0, 1.793, 0.294], [-1.553, 4.483, 0.294], [-3.106, 1.793, 0.294], [-4.659, 4.483, 2.193], [0.0, 1.793, 2.193], [-1.553, 4.483, 2.193], [-3.106, 1.793, 2.193], [-3.106, 5.38, 2.781], [-4.659, 2.69, 2.781], [0.0, 0.0, 2.781], [-1.553, 2.69, 2.781], [-3.116, 5.377, 4.677], [-4.667, 2.685, 4.677], [-0.01, -0.004, 4.679], [-1.562, 2.686, 4.675], [-4.668, 4.477, 5.274], [-0.011, 1.79, 5.275], [-1.566, 4.476, 5.275], [-3.113, 1.79, 5.278], [-0.022, 1.783, 7.17], [-1.581, 4.472, 7.168], [-4.676, 4.469, 7.17], [-3.118, 1.788, 7.176], [-6.237, 5.364, 7.752], [-4.679, 2.673, 7.77], [-3.129, -0.003, 7.771], [-1.567, 2.687, 7.788], [-6.249, 5.344, 9.636], [-4.692, 2.665, 9.668], [-1.562, 2.699, 9.696], [-3.16, 0.009, 9.67], [-4.702, 4.462, 10.258], [-3.119, 1.798, 10.32], [-0.033, 1.736, 10.316], [-1.613, 4.498, 10.334], [-1.461, 0.846, 12.352], [-3.243, 3.602, 12.567], [-5.672, 4.394, 12.693], [-4.88, 1.742, 12.641], [-0.458, 2.57, 13.976], [-4.256, 5.413, 14.23], [-1.964, 4.474, 14.474], [-2.777, 1.866, 14.463], [-3.509, 3.526, 16.04], [-5.142, 1.737, 15.96], [-1.209, 0.875, 15.989], [-5.79, 4.424, 15.945], [-1.987, 4.495, 17.66], [-2.737, 1.795, 17.741], [-4.417, 5.413, 17.729], [-0.358, 2.709, 17.699], [-3.498, 3.528, 19.41], [-5.149, 1.748, 19.421], [-1.274, 0.826, 19.508], [-5.843, 4.429, 19.512], [-2.056, 4.491, 21.075], [-2.823, 1.801, 21.095], [-4.483, 5.385, 21.337], [-0.459, 2.681, 21.199]]}}, {"contact_face": "(100)", "contact_strains_percent": [3.9, 1.4], "area_angstrom2": 66.8, "formula": "Al72N72Pd37Si36", "electron_barrier_eV": 2.81, "hole_barrier_eV": 2.8, "interface_energy_J_per_m2": 1.8, "rough_electron_barrier_at_the_opposite_face_eV": 1.82, "k_mesh": [4, 4, 1], "largest_force_eV_per_angstrom": 0.044, "relaxation_settled": true, "thickest_mixed_layer_angstrom": 0.0, "contact_atoms": 73, "contact_atoms_over_3.6_angstrom_from_the_semiconductors": 51, "structure_from_the_learned_potential": {"lattice_angstrom": [[6.212, 0.0, 0.0], [0.0, 10.759, 0.0], [0.399, -5.155, 39.534]], "species": ["Si", "Si", "Si", "Pd", "Pd", "Pd", "Pd", "Pd", "Si", "Si", "Pd", "Si", "Si", "Si", "Si", "N", "N", "N", "N", "N", "N", "N", "N", "Al", "Al", "Al", "Al", "Al", "Al", "Al", "Al", "N", "N", "N", "N", "N", "N", "N", "N", "Al", "Al", "Al", "Al", "Al", "Al", "Al", "Al", "N", "N", "N", "N", "N", "N", "N", "N", "Al", "Al", "Al", "Al", "Al", "Al", "Al", "Al", "N", "N", "N", "N", "N", "N", "N", "N", "Al", "Al", "Al", "Al", "Al", "Al", "Al", "Al", "N", "N", "N", "N", "N", "N", "N", "N", "Al", "Al", "Al", "Al", "Al", "Al", "Al", "Al", "N", "N", "N", "N", "N", "N", "N", "N", "Al", "Al", "Al", "Al", "Al", "Al", "Al", "Al", "N", "N", "N", "N", "N", "N", "N", "N", "Al", "Al", "Al", "Al", "Al", "Al", "Al", "Al", "N", "N", "N", "N", "N", "N", "N", "N", "Al", "Al", "Al", "Al", "Al", "Al", "Al", "Al", "N", "N", "N", "N", "N", "N", "N", "N", "Al", "Al", "Al", "Al", "Al", "Al", "Al", "Al", "Pd", "Pd", "Pd", "Pd", "Pd", "Pd", "Pd", "Si", "Si", "Si", "Si", "Si", "Si", "Pd", "Pd", "Pd", "Pd", "Pd", "Pd", "Si", "Si", "Si", "Si", "Si", "Si", "Pd", "Pd", "Pd", "Pd", "Pd", "Pd", "Si", "Si", "Si", "Si", "Si", "Si", "Pd", "Pd", "Pd", "Pd", "Pd", "Pd", "Si", "Si", "Si", "Si", "Si", "Si", "Pd", "Pd", "Pd", "Pd", "Pd", "Pd", "Si", "Si", "Si"], "cartesian_positions_angstrom": [[0.268, 6.427, -14.332], [0.274, 9.713, -14.341], [6.206, 2.69, -14.176], [4.152, 9.856, -13.535], [4.153, 6.282, -13.521], [1.622, 0.755, -13.464], [1.613, 4.629, -13.451], [1.893, 8.069, -13.4], [5.88, 0.419, -12.145], [5.871, 4.944, -12.122], [4.869, 2.684, -12.08], [4.165, 8.077, -12.11], [2.139, 2.685, -12.055], [3.416, 0.6, -11.952], [3.399, 4.784, -11.936], [6.188, 0.007, -10.391], [4.584, 8.074, -10.403], [6.172, 5.365, -10.363], [1.538, 8.065, -10.313], [1.609, 2.684, -10.304], [3.126, 0.078, -10.272], [3.126, 5.311, -10.253], [4.69, 2.696, -9.904], [0.016, 7.197, -9.798], [1.548, 9.819, -9.786], [3.01, 7.161, -9.708], [4.656, 9.868, -9.691], [1.524, 4.48, -9.666], [0.033, 1.792, -9.632], [4.682, 4.475, -9.524], [3.136, 1.83, -9.508], [6.186, 7.166, -7.875], [1.553, 9.873, -7.863], [4.663, 9.855, -7.828], [3.102, 7.159, -7.827], [1.537, 4.483, -7.797], [0.05, 1.77, -7.752], [4.663, 4.516, -7.686], [3.093, 1.786, -7.676], [1.536, 8.073, -7.244], [4.652, 8.054, -7.198], [0.018, 10.741, -7.17], [3.093, 10.735, -7.161], [4.685, 2.684, -7.156], [0.003, 5.412, -7.144], [3.092, 5.393, -7.145], [1.552, 2.694, -7.11], [0.001, -0.012, -5.288], [3.105, -0.017, -5.281], [1.552, 2.698, -5.248], [6.219, 5.393, -5.272], [4.669, 2.686, -5.27], [3.097, 5.385, -5.272], [1.546, 8.069, -5.33], [4.657, 8.064, -5.308], [4.659, 9.854, -4.673], [1.552, 9.851, -4.674], [6.212, 1.786, -4.664], [4.66, 4.484, -4.674], [3.112, 1.788, -4.672], [1.551, 4.49, -4.654], [6.213, 7.182, -4.674], [3.098, 7.179, -4.68], [4.659, 9.863, -2.781], [1.553, 9.863, -2.781], [6.212, 1.793, -2.781], [4.659, 4.483, -2.781], [3.106, 1.793, -2.781], [1.553, 4.483, -2.781], [6.212, 7.173, -2.781], [3.106, 7.173, -2.781], [0.0, 0.0, -2.193], [3.106, 0.0, -2.193], [1.553, 2.69, -2.193], [6.212, 5.38, -2.193], [4.659, 2.69, -2.193], [3.106, 5.38, -2.193], [1.553, 8.069, -2.193], [4.659, 8.069, -2.193], [0.0, 0.0, -0.294], [3.106, 0.0, -0.294], [1.553, 2.69, -0.294], [6.212, 5.38, -0.294], [4.659, 2.69, -0.294], [3.106, 5.38, -0.294], [1.553, 8.069, -0.294], [4.659, 8.069, -0.294], [4.659, 9.863, 0.294], [1.553, 9.863, 0.294], [6.212, 1.793, 0.294], [4.659, 4.483, 0.294], [3.106, 1.793, 0.294], [1.553, 4.483, 0.294], [6.212, 7.173, 0.294], [3.106, 7.173, 0.294], [4.659, 9.863, 2.193], [1.553, 9.863, 2.193], [6.212, 1.793, 2.193], [4.659, 4.483, 2.193], [3.106, 1.793, 2.193], [1.553, 4.483, 2.193], [6.212, 7.173, 2.193], [3.106, 7.173, 2.193], [0.0, 0.0, 2.781], [3.106, 0.0, 2.781], [1.553, 2.69, 2.781], [6.212, 5.38, 2.781], [4.659, 2.69, 2.781], [3.106, 5.38, 2.781], [1.553, 8.069, 2.781], [4.659, 8.069, 2.781], [0.001, -0.001, 4.69], [3.11, -0.004, 4.691], [1.552, 2.685, 4.686], [6.209, 5.38, 4.69], [4.66, 2.686, 4.692], [3.105, 5.382, 4.681], [1.554, 8.073, 4.688], [4.658, 8.074, 4.686], [4.664, 9.863, 5.275], [1.554, 9.867, 5.268], [6.214, 1.789, 5.272], [4.651, 4.482, 5.258], [3.105, 1.788, 5.262], [1.555, 4.481, 5.253], [6.21, 7.18, 5.257], [3.107, 7.175, 5.261], [1.557, 4.481, 7.158], [6.21, 7.184, 7.166], [4.642, 4.482, 7.171], [3.103, 1.786, 7.174], [3.108, 7.177, 7.174], [1.559, 9.871, 7.183], [0.005, 1.786, 7.197], [4.672, 9.861, 7.203], [6.21, 5.381, 7.69], [4.651, 2.684, 7.727], [1.556, 8.077, 7.732], [1.562, 2.697, 7.741], [3.091, 5.39, 7.747], [3.114, 10.758, 7.754], [4.658, 8.063, 7.758], [0.014, 10.754, 7.778], [6.197, 5.377, 9.579], [1.547, 8.084, 9.643], [4.641, 2.683, 9.647], [1.573, 2.704, 9.674], [3.135, 10.75, 9.684], [3.077, 5.398, 9.689], [4.649, 8.048, 9.714], [0.032, 10.748, 9.753], [4.651, 4.491, 10.158], [0.032, 7.13, 10.234], [0.009, 1.824, 10.245], [1.506, 4.522, 10.279], [3.11, 1.782, 10.291], [4.673, 9.851, 10.292], [1.603, 9.848, 10.321], [3.053, 7.184, 10.328], [5.266, 8.076, 12.46], [1.148, 3.278, 12.506], [1.223, 6.246, 12.527], [5.169, 1.514, 12.537], [5.055, 4.806, 12.585], [2.428, 8.707, 12.628], [2.435, 0.87, 12.718], [3.477, 3.166, 13.116], [3.538, 6.468, 13.199], [4.25, 10.145, 13.221], [0.618, 8.231, 14.214], [0.586, 1.22, 14.238], [0.61, 4.724, 14.325], [1.993, 10.112, 15.158], [4.449, 8.371, 15.161], [2.133, 2.923, 15.211], [4.467, 1.014, 15.22], [2.122, 6.521, 15.23], [4.469, 4.719, 15.28], [5.898, 2.894, 16.123], [5.898, 6.538, 16.129], [5.934, 10.074, 16.115], [2.785, 1.102, 16.972], [2.779, 4.708, 16.986], [2.796, 8.32, 16.956], [5.178, 1.126, 17.924], [5.183, 4.709, 17.948], [5.174, 8.299, 17.903], [1.343, 2.902, 17.935], [1.343, 6.52, 17.94], [1.338, 10.08, 17.936], [3.722, 2.914, 18.885], [3.718, 6.506, 18.884], [3.716, 10.09, 18.882], [0.618, 1.119, 19.712], [0.628, 4.714, 19.711], [0.602, 8.297, 19.713], [4.443, 1.114, 20.65], [4.444, 4.715, 20.651], [4.44, 8.299, 20.649], [2.071, 2.915, 20.672], [2.067, 6.511, 20.684], [2.066, 10.086, 20.686], [5.911, 2.914, 21.601], [5.895, 6.513, 21.614], [5.898, 10.078, 21.618], [2.79, 1.064, 22.452], [2.789, 4.758, 22.446], [2.791, 8.294, 22.472], [5.222, 1.143, 23.349], [5.222, 4.683, 23.342], [5.11, 8.296, 23.429], [1.374, 2.909, 23.39], [1.292, 6.562, 23.422], [1.294, 10.018, 23.43], [3.742, 2.914, 24.253], [3.693, 6.457, 24.247], [3.692, 10.133, 24.26]]}, "structure_relaxed_in_r2scan": {"lattice_angstrom": [[6.212, 0.0, 0.0], [0.0, 10.759, 0.0], [0.435, -5.151, 39.511]], "species": ["Si", "Si", "Si", "Pd", "Pd", "Pd", "Pd", "Pd", "Si", "Si", "Pd", "Si", "Si", "Si", "Si", "N", "N", "N", "N", "N", "N", "N", "N", "Al", "Al", "Al", "Al", "Al", "Al", "Al", "Al", "N", "N", "N", "N", "N", "N", "N", "N", "Al", "Al", "Al", "Al", "Al", "Al", "Al", "Al", "N", "N", "N", "N", "N", "N", "N", "N", "Al", "Al", "Al", "Al", "Al", "Al", "Al", "Al", "N", "N", "N", "N", "N", "N", "N", "N", "Al", "Al", "Al", "Al", "Al", "Al", "Al", "Al", "N", "N", "N", "N", "N", "N", "N", "N", "Al", "Al", "Al", "Al", "Al", "Al", "Al", "Al", "N", "N", "N", "N", "N", "N", "N", "N", "Al", "Al", "Al", "Al", "Al", "Al", "Al", "Al", "N", "N", "N", "N", "N", "N", "N", "N", "Al", "Al", "Al", "Al", "Al", "Al", "Al", "Al", "N", "N", "N", "N", "N", "N", "N", "N", "Al", "Al", "Al", "Al", "Al", "Al", "Al", "Al", "N", "N", "N", "N", "N", "N", "N", "N", "Al", "Al", "Al", "Al", "Al", "Al", "Al", "Al", "Pd", "Pd", "Pd", "Pd", "Pd", "Pd", "Pd", "Si", "Si", "Si", "Si", "Si", "Si", "Pd", "Pd", "Pd", "Pd", "Pd", "Pd", "Si", "Si", "Si", "Si", "Si", "Si", "Pd", "Pd", "Pd", "Pd", "Pd", "Pd", "Si", "Si", "Si", "Si", "Si", "Si", "Pd", "Pd", "Pd", "Pd", "Pd", "Pd", "Si", "Si", "Si", "Si", "Si", "Si", "Pd", "Pd", "Pd", "Pd", "Pd", "Pd", "Si", "Si", "Si"], "cartesian_positions_angstrom": [[0.279, 6.421, -14.327], [0.277, 9.73, -14.339], [6.21, 2.694, -14.126], [4.184, 9.861, -13.48], [4.187, 6.297, -13.463], [1.576, 0.767, -13.448], [1.564, 4.615, -13.425], [1.904, 8.079, -13.374], [5.862, 0.409, -12.135], [5.851, 4.987, -12.109], [4.908, 2.693, -12.031], [4.3, 8.086, -12.104], [2.151, 2.681, -12.027], [3.378, 0.627, -11.948], [3.372, 4.77, -11.939], [6.177, 0.011, -10.362], [4.593, 8.078, -10.361], [6.162, 5.37, -10.33], [1.536, 8.066, -10.265], [1.61, 2.687, -10.257], [3.123, 0.081, -10.252], [3.121, 5.307, -10.237], [4.705, 2.699, -9.818], [0.015, 7.195, -9.777], [1.546, 9.83, -9.796], [3.018, 7.155, -9.721], [4.649, 9.876, -9.682], [1.518, 4.478, -9.666], [0.044, 1.794, -9.626], [4.676, 4.477, -9.521], [3.141, 1.833, -9.511], [6.186, 7.168, -7.839], [1.553, 9.875, -7.843], [4.66, 9.856, -7.801], [3.102, 7.159, -7.812], [1.534, 4.486, -7.774], [0.062, 1.761, -7.722], [4.661, 4.527, -7.664], [3.091, 1.784, -7.658], [1.538, 8.077, -7.255], [4.649, 8.054, -7.197], [0.019, 10.741, -7.168], [3.091, 10.74, -7.162], [4.69, 2.684, -7.197], [0.001, 5.413, -7.14], [3.09, 5.395, -7.146], [1.556, 2.694, -7.11], [0.0, -0.013, -5.274], [3.105, -0.015, -5.27], [1.554, 2.702, -5.236], [6.22, 5.395, -5.257], [4.671, 2.688, -5.276], [3.095, 5.387, -5.261], [1.548, 8.072, -5.321], [4.655, 8.066, -5.295], [4.658, 9.855, -4.677], [1.552, 9.852, -4.679], [6.212, 1.789, -4.675], [4.659, 4.482, -4.685], [3.116, 1.792, -4.684], [1.551, 4.491, -4.658], [6.214, 7.184, -4.681], [3.096, 7.18, -4.686], [4.659, 9.863, -2.781], [1.553, 9.863, -2.781], [6.212, 1.793, -2.781], [4.659, 4.483, -2.781], [3.106, 1.793, -2.781], [1.553, 4.483, -2.781], [6.212, 7.173, -2.781], [3.106, 7.173, -2.781], [0.0, 0.0, -2.193], [3.106, 0.0, -2.193], [1.553, 2.69, -2.193], [6.212, 5.38, -2.193], [4.659, 2.69, -2.193], [3.106, 5.38, -2.193], [1.553, 8.069, -2.193], [4.659, 8.069, -2.193], [0.0, 0.0, -0.294], [3.106, 0.0, -0.294], [1.553, 2.69, -0.294], [6.212, 5.38, -0.294], [4.659, 2.69, -0.294], [3.106, 5.38, -0.294], [1.553, 8.069, -0.294], [4.659, 8.069, -0.294], [4.659, 9.863, 0.294], [1.553, 9.863, 0.294], [6.212, 1.793, 0.294], [4.659, 4.483, 0.294], [3.106, 1.793, 0.294], [1.553, 4.483, 0.294], [6.212, 7.173, 0.294], [3.106, 7.173, 0.294], [4.659, 9.863, 2.193], [1.553, 9.863, 2.193], [6.212, 1.793, 2.193], [4.659, 4.483, 2.193], [3.106, 1.793, 2.193], [1.553, 4.483, 2.193], [6.212, 7.173, 2.193], [3.106, 7.173, 2.193], [0.0, 0.0, 2.781], [3.106, 0.0, 2.781], [1.553, 2.69, 2.781], [6.212, 5.38, 2.781], [4.659, 2.69, 2.781], [3.106, 5.38, 2.781], [1.553, 8.069, 2.781], [4.659, 8.069, 2.781], [0.002, -0.001, 4.68], [3.111, -0.004, 4.681], [1.552, 2.684, 4.679], [6.209, 5.376, 4.678], [4.66, 2.684, 4.682], [3.103, 5.379, 4.671], [1.554, 8.072, 4.676], [4.657, 8.072, 4.675], [4.665, 9.862, 5.283], [1.555, 9.865, 5.277], [6.213, 1.787, 5.286], [4.65, 4.478, 5.268], [3.105, 1.787, 5.276], [1.554, 4.477, 5.267], [6.21, 7.175, 5.26], [3.107, 7.171, 5.268], [1.552, 4.474, 7.16], [6.209, 7.175, 7.147], [4.638, 4.475, 7.162], [3.103, 1.78, 7.173], [3.106, 7.169, 7.162], [1.56, 9.867, 7.176], [0.003, 1.782, 7.195], [4.675, 9.857, 7.189], [6.202, 5.377, 7.713], [4.651, 2.681, 7.766], [1.552, 8.068, 7.744], [1.56, 2.688, 7.776], [3.09, 5.384, 7.773], [3.118, 10.75, 7.777], [4.659, 8.057, 7.767], [0.014, 10.749, 7.809], [6.182, 5.377, 9.577], [1.538, 8.071, 9.626], [4.643, 2.684, 9.659], [1.576, 2.691, 9.687], [3.145, 10.733, 9.68], [3.072, 5.396, 9.688], [4.648, 8.039, 9.675], [0.036, 10.738, 9.748], [4.648, 4.487, 10.221], [0.019, 7.131, 10.277], [0.006, 1.814, 10.313], [1.491, 4.525, 10.283], [3.121, 1.762, 10.329], [4.681, 9.825, 10.323], [1.61, 9.83, 10.319], [3.062, 7.191, 10.327], [5.217, 8.12, 12.509], [1.156, 3.309, 12.492], [1.244, 6.285, 12.522], [5.153, 1.502, 12.585], [5.027, 4.811, 12.631], [2.414, 8.758, 12.592], [2.423, 0.915, 12.743], [3.491, 3.163, 13.206], [3.555, 6.503, 13.271], [4.199, 10.168, 13.306], [0.63, 8.258, 14.198], [0.585, 1.208, 14.249], [0.634, 4.751, 14.302], [1.99, 10.116, 15.134], [4.468, 8.339, 15.209], [2.091, 2.936, 15.222], [4.475, 1.078, 15.258], [2.09, 6.535, 15.236], [4.483, 4.708, 15.321], [5.886, 2.903, 16.168], [5.877, 6.535, 16.16], [5.908, 10.092, 16.139], [2.776, 1.12, 16.972], [2.769, 4.725, 16.998], [2.779, 8.329, 16.944], [5.175, 1.135, 17.943], [5.178, 4.722, 17.967], [5.16, 8.319, 17.93], [1.366, 2.912, 17.938], [1.353, 6.543, 17.932], [1.355, 10.088, 17.924], [3.734, 2.922, 18.929], [3.737, 6.521, 18.931], [3.718, 10.099, 18.916], [0.613, 1.125, 19.725], [0.624, 4.732, 19.721], [0.616, 8.308, 19.711], [4.433, 1.117, 20.656], [4.435, 4.718, 20.659], [4.454, 8.312, 20.665], [2.062, 2.926, 20.686], [2.072, 6.526, 20.693], [2.069, 10.093, 20.702], [5.899, 2.915, 21.606], [5.896, 6.52, 21.625], [5.909, 10.092, 21.629], [2.783, 1.097, 22.432], [2.777, 4.755, 22.422], [2.794, 8.304, 22.455], [5.206, 1.136, 23.368], [5.192, 4.709, 23.355], [5.129, 8.308, 23.453], [1.368, 2.927, 23.426], [1.322, 6.544, 23.422], [1.332, 10.058, 23.433], [3.758, 2.916, 24.234], [3.706, 6.49, 24.262], [3.71, 10.125, 24.283]]}}], "notes_on_the_results": {"notes": ["the search could add or remove atoms at the chemical potentials given, as if from a reservoir, and the interface energy includes what that gained; had the two crystals been their only source, with pure elements left over, the same cells would give 1.90 J/m², or less if those elements reacted in turn"]}, "run_times": ["structure search with the learned potential PET-MAD, 2 runs (105 to 217 atoms): 571 to 1,064 s each on 16 vCPUs (AMD EPYC).", "r²SCAN relaxation in our DFT code, 2 runs (105 to 217 atoms): 202 to 266 s each on 16 vCPUs (AMD EPYC).", "r²SCAN single point in our DFT code (105 atoms): 190 s on 16 vCPUs (AMD EPYC).", "r²SCAN single point in our DFT code (217 atoms): 291 s on 16 vCPUs (AMD EPYC)."]}